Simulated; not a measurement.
{"formula": "C8H5FeNO2S", "space_group": "P2_1/m", "property": "orbital make-up of the electronic states", "method": {"name": "r²SCAN+rVV10, with Löwdin's projections of the states", "program": "our DFT code", "known_error": "In our tests on 61 crystals, our DFT code and VASP agreed within 0.05 eV on a centre and 1 point on a share nine times in ten, but another choice of orbitals often changes a share by 10 to 60% of itself, and typically moves a centre by 0.1 eV, or by 0.3 for an early metal's d and 0.7 for a metal's p."}, "notes": ["Our DFT code projects the states on free atoms' orbitals, made orthogonal by Löwdin's method, and our own script averages over energy, so counts and shares are approximate.", "A shell's centre is the mean energy of the middle 80% of its filled states, over all its element's atoms, and its marks are the means around their 10% and 90% points. Its count includes its share of the bonds, so a formally empty shell has one too.", "What a shell has below the lowest energy that is counted, as in the 2s bands of N, O and F, is left out, so its count can be short.", "Energies are from the valence-band top, and states are counted down to −12 eV. A shell may have gaps between its marks, so its centre is a mean and needn't be a level. Weight in a distant band can pull a mark far out, and the centre too.", "The shares of the highest filled and the lowest empty state are means over any states that are degenerate with them. Those within 0.3 eV can differ, since a flatter band nearby can outweigh that state.", "The rest of the states lies in shells that aren't named, such as most elements' outer s, or in no orbital, as between the atoms. Most metals' empty p shells aren't projected on, so their neighbours' counts and shares take in part of that weight.", "The remaining notes are on the crystal's structure and ground state.", "In a crystal of molecules, the gap in r²SCAN+rVV10 was typically 35 to 45% narrower than by G₀W₀ in our tests."], "structure": {"cell": {"a": 6.196, "b": 8.759, "c": 7.811, "beta": 91.02}, "sites": [["N", "2e", 0.082, 0.25, 0.0551], ["H", "2e", 0.6378, 0.25, 0.1079], ["H", "4f", 0.303, 0.596, 0.4191], ["H", "4f", 0.3419, 0.5012, 0.0937], ["Fe", "2e", 0.9413, 0.25, 0.8368], ["C", "2e", 0.1695, 0.25, 0.1896], ["C", "2e", 0.6443, 0.25, 0.9697], ["C", "4f", 0.1024, 0.1003, 0.7603], ["C", "4f", 0.3188, 0.6692, 0.3088], ["C", "4f", 0.3404, 0.6186, 0.1352], ["O", "4f", 0.2024, -0.0002, 0.712], ["S", "2e", 0.2938, 0.25, 0.3732]], "relaxed_in": "r²SCAN+rVV10", "starting_structure": "a measured one from the Crystallography Open Database"}, "values": {"filled_shells": {"N 2p": {"electrons_per_atom": 3.8, "centre_eV": -4.24, "lower_mark_eV": -7.5, "upper_mark_eV": -0.2}, "H 1s": {"electrons_per_atom": 0.7, "centre_eV": -6.98, "lower_mark_eV": -9.5, "upper_mark_eV": -4.9}, "Fe 3d": {"electrons_per_atom": 6.7, "centre_eV": -2.34, "lower_mark_eV": -6.5, "upper_mark_eV": -0.5}, "C 2p": {"electrons_per_atom": 2.6, "centre_eV": -5.53, "lower_mark_eV": -9.2, "upper_mark_eV": -2.3}, "O 2p": {"electrons_per_atom": 4.4, "centre_eV": -6.79, "lower_mark_eV": -9.4, "upper_mark_eV": -4.0}, "S 3p": {"electrons_per_atom": 4.3, "centre_eV": -1.7, "lower_mark_eV": -5.4, "upper_mark_eV": -0.1}}, "shares_within_0.3_eV_of_the_valence_band_top_percent": {"S 3p": 51, "Fe 3d": 21, "N 2p": 18, "C 2p": 6, "O 2p": 1, "the rest": 2}, "shares_within_0.3_eV_of_the_conduction_band_bottom_percent": {"Fe 3d": 54, "C 2p": 27, "N 2p": 4, "O 2p": 1, "S 3p": 1, "the rest": 14}, "shares_of_the_highest_filled_state_percent": {"S 3p": 42, "Fe 3d": 26, "N 2p": 16, "C 2p": 12, "O 2p": 2, "the rest": 3}, "shares_of_the_lowest_empty_state_percent": {"Fe 3d": 55, "C 2p": 25, "N 2p": 4, "S 3p": 1, "O 2p": 1, "the rest": 14}}, "ground_state": {"method": "r²SCAN+rVV10", "program": "our DFT code", "energy_above_hull_meV_per_atom": 332, "magnetic_order": "none"}, "run_times": {"this_property": ["Our DFT code, r²SCAN+rVV10 single point with density of states (36 atoms, 48 k-points, 441-point k-mesh for the density of states): 47 s on 16 vCPUs (AMD EPYC)."]}}